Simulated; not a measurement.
{"formula": "ZnSe", "space_group": "P6_3mc", "property": "large polarons", "method": {"name": "r²SCAN, by Fröhlich's model and Feynman's solution of it, from the band masses, the Born charges and the vibrations at Γ", "program": "dft", "known_error": "In our tests on six simple semiconductors and halides, the electrons' coupling lay within 20% of the value that follows from measurements in five (listed by Devreese, arXiv:cond-mat/0004497) and was half of it in CuCl (whose measured phonon we took from memory), and holes, edges of d or f bands and compounds of Pb, Bi or Po weren't tested."}, "notes": ["Spin–orbit coupling is left out. Where an edge is made of the levels of Se, other than s levels, it can change that carrier's mass severalfold, and the other values change with the mass.", "Masses are in electron masses, at the polar phonons' energy from each band edge, and α is the Fröhlich coupling. The model leaves out short-range forces, which can trap a carrier whatever its α.", "The remaining notes are on the crystal's structure and ground state.", "A crystal with this formula and space group has been made, but this one began from another, predicted structure, and needn't have the same arrangement of atoms.", "The gap in r²SCAN is typically 20 to 30% too narrow, by our tests."], "structure": {"cell": {"a": 4.004, "c": 13.112}, "sites": [["Zn", "2a", 0, 0, 0], ["Zn", "2b", "1/3", "2/3", 0.2498], ["Se", "2a", 0, 0, 0.187], ["Se", "2b", "1/3", "2/3", 0.4374]], "relaxed_in": "r²SCAN", "starting_structure": "a calculated one from the Alexandria database"}, "values": {"electron_frohlich_coupling": 0.38, "electron_polaron_binding_meV": 12, "electron_polaron_mass_m_e": 0.14, "hole_frohlich_coupling": 0.88, "hole_polaron_binding_meV": 27, "hole_polaron_mass_m_e": 1.1, "mean_longitudinal_polar_phonon_meV": 31}, "ground_state": {"method": "r²SCAN", "program": "dft", "energy_above_hull_meV_per_atom": 0, "magnetic_order": "none"}, "notes_on_the_results": {"notes": ["ε∞ is 6.35 and ε₀ is 9.37, and 1/ε∞ − 1/ε₀, as a mean over directions, is 0.0506. The longitudinal polar modes that screen most lie at about 31 meV.", "Electrons, at Γ: the conductivity mass is 0.13, and α uses ⟨√m⟩² = 0.13. Summed over the polar modes, α is 0.38, and with a mean phonon of 31 meV the length √(ħ/2mω) is 31.2 Å. The polaron is bound by 11.7 meV, and its mass is 0.14.", "Holes, at Γ: the conductivity mass is 0.95, and α uses ⟨√m⟩² = 0.68, over 2 bands. Summed over the polar modes, α is 0.88, and with a mean phonon of 31 meV the length √(ħ/2mω) is 13.5 Å. The polaron is bound by 27.4 meV, and its mass is 1.1. With the band's anisotropy, the coupling adds to the polaron's mass, to first order, as α = 0.98 would in a round band. By direction and band, the masses run from about 0.12 to 1.4 or more, so one mass stands for them only roughly.", "Each band within 0.12 eV of an edge is calculated out to 0.4 Å⁻¹ from it, and interpolated smoothly between the calculated directions. The conductivity mass is from the carriers' mean squared speed in those bands, by Boltzmann's weights. Their kT is set to two fifths of the phonons' energy, so that a parabolic band's current would be carried at that energy.", "For the coupling and the range of masses, a band is taken as a parabola in each direction, which understates α and the polaron's mass where it flattens further out. Where it doesn't reach the phonons' energy, the parabola is fitted where it comes nearest to that, and is rough. In the coupling, a split-off band counts by its Boltzmann factor at 300 K, or is left out if it's over 0.04 eV away and flat in some direction. A polaron's mass is the conductivity mass times the factor that Feynman's whole solution gives for the ellipsoid that best fits its band."]}, "run_times": {"this_property": ["r²SCAN DFPT Γ-point phonons, permittivity and Born charges with their ground state (8 atoms, 98 k-points, 300-point k-mesh for the density and further k-points of its own for the field's response): 38 s on 16 vCPUs (AMD EPYC).", "r²SCAN single point with band energies (8 atoms, 72 k-points, bands at 42 k-points): 9 s on 4 vCPUs (Intel Xeon).", "Together these used 11 vCPU-minutes."]}}